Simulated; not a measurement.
{"formula": "Bi12GeO20", "space_group": "I23", "property": "the electronic and static permittivities, Born charges and optical vibrations at Γ", "method": {"name": "the dielectric response, starting from the crystal as relaxed in r²SCAN", "program": "our DFT code", "run_in": "r²SCAN", "as_run": ["Our DFT code calculated the response to a field and the vibrations at Γ by perturbation theory in r²SCAN, for the relaxed crystal."], "by_quantity": ["birefringence: r²SCAN, of the electrons alone, at long wavelengths; in size", "refractive index: r²SCAN, of the electrons alone, at long wavelengths"], "in_general": "Perturbation theory gives the electronic permittivity and, except in most magnets, the Born charges. Where it can't take the ground state's functional, another stands in. Harmonic vibrations give the ions' part. Against measurements, r²SCAN's electronic permittivity was typically 5% off (HSE06's 2%), at worst 31% high or 66% low, and the top frequency 3%. Across 120 crystals, r²SCAN's static permittivity was typically 4% off below 20, and 21% above. Our DFT code gives the electrons' response and force constants. A repeat uses VASP. Our own scripts take slopes where runs give only forces or Berry phases, impose symmetry and sum rules, find the modes, and apply Gonze and Lee's formulas."}, "notes": ["Our DFT code calculated the response to a field and the vibrations at Γ by perturbation theory in r²SCAN, for the relaxed crystal."], "structure": {"cell": {"a": 10.191}, "sites": [["Bi", "24f", 0.0165, 0.1762, 0.6813], ["Ge", "2a", 0, 0, 0], ["O", "8c", 0.1003, 0.1003, 0.1003], ["O", "8c", 0.3049, 0.3049, 0.3049], ["O", "24f", 0.0127, 0.3663, 0.2515]], "relaxed_in": "r²SCAN", "starting_structure": "a measured one from the Crystallography Open Database"}, "values": {"electronic_permittivity": 5.68, "static_permittivity": 37.5, "refractive_index": 2.384, "birefringence": 0, "lowest_optical_vibration_at_Γ_in_cm⁻¹": 45, "highest_vibration_at_Γ_without_the_longitudinal_shift_in_cm⁻¹": 709, "highest_vibration_at_Γ_with_the_longitudinal_shift_in_cm⁻¹": 709}, "notes_on_the_results": {"notes": ["Electronic permittivity ε∞, with the ions held: 5.68. Well below the gap and above the vibrations, the mean gives a refractive index of 2.384.", "Born charges in e, as means over directions: Bi +4.26 (principal values +3.34, +4.39 and +5.05), Ge +3.27, O1 −2.64, O2 −2.83 (principal values −3.62, −3.62 and −1.25), O3 −2.71 (principal values −4.01, −2.55 and −1.57).", "Static permittivity, with the ions free and the cell held: 37.5. Of the 31.8 that the ions add to the mean, 6.41 comes from the vibration at 103 cm⁻¹ (kinetic energy 57% Bi, 29% O and 14% Ge), 4.81 from that at 98 cm⁻¹ (86% Bi and 13% O) and 4.34 from that at 45 cm⁻¹ (94% Bi). The polar vibrations' mean frequency, weighted by what each adds and taken over inverse squares, is 79 cm⁻¹.", "Optical vibrations at Γ, without the longitudinal shift, run from 45 to 709 cm⁻¹, and number 96. The lowest one's kinetic energy is 94% Bi, and the highest one's 100% O. With the field that a long polar wave brings, the polar vibrations reach 687 cm⁻¹ at most, so the highest frequency is still the 709 of one that isn't polar."]}, "run_times": {"this_calculation": ["Our DFT code, r²SCAN DFPT Γ-point phonons, permittivity and Born charges with their ground state (33 atoms, 3×3×3 k-mesh, 4×4×4 k-mesh for the field's response in a reduced basis): 20 min on 16 vCPUs (Intel Xeon)."]}}